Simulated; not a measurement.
{"formula": "Mn3WO6", "space_group": "R-3", "property": "quasiparticle band gap", "method": {"name": "G₀W₀ from r²SCAN, without phonons or spin–orbit coupling, but for the values that name the coupling", "program": "VASP 6.6.1", "known_error": "In our tests on 16 magnetic insulators of 3d metals, G₀W₀ from r²SCAN missed the measured gap, mostly an optical one, by 0.35 eV on average and by 1.1 at worst, and was usually too narrow."}, "notes": ["The d orbitals of Mn are filled as in the ground state, but neither r²SCAN nor G₀W₀ has a U.", "The least direct gap is taken within one spin.", "Excitations within a partly filled d shell can absorb light far below this gap.", "VASP gives the quasiparticle levels, in the ground state's magnetic order, and our own scripts extrapolate them in k-points and basis and interpolate them between k-points.", "Coordinates of k are in the reciprocal axes of the conventional cell.", "The remaining notes are on the crystal's structure and ground state.", "r²SCAN+U can choose the wrong magnetic order, or give one to a crystal that really has none."], "caution": "The crystal's structure or ground state is in some doubt; see the notes after the results.", "structure": {"cell": {"a": 8.89, "c": 10.475}, "sites": [["Mn", "18f", 0.039, 0.2684, 0.2103], ["W", "3a", 0, 0, 0], ["W", "3b", 0, 0, 0.5], ["O", "18f", 0.0194, 0.1817, 0.8893], ["O", "18f", 0.0257, 0.1929, 0.3996]], "relaxed_in": "r²SCAN+U (U = 1.7 eV on Mn and 3 eV on W)", "starting_structure": "a measured one from the Crystallography Open Database"}, "values": {"band_gap_eV": 2.5, "gap_type": "indirect", "valence_top_at": "Γ", "conduction_bottom_at": "zone-boundary point k = (0.5, 0.5, 0)", "least_direct_gap_eV": 2.66, "least_direct_gap_at": "zone-boundary point k = (0.5, 0.5, 0)", "numerical_error_eV": 0.06, "band_gap_with_spin_orbit_eV": 2.4, "band_gap_in_r²SCAN_eV": 1.36, "distance_between_the_two_spins'_valence_tops_eV": 0.13, "distance_between_the_two_spins'_conduction_bottoms_eV": 0.04, "quasiparticle_weight_at_valence_top": 0.71, "quasiparticle_weight_at_conduction_bottom": 0.73}, "ground_state": {"method": "r²SCAN+U", "program": "our DFT code", "energy_above_hull_meV_per_atom": 14, "band_gap_eV": 1.85, "band_gap_with_spin_orbit_eV": 1.78, "magnetic_order": "ferrimagnetic", "kind_of_order_is_decided_in_this_method": false}, "notes_on_the_results": {"notes": ["Both edges belong to the majority spin.", "The valence top of the majority spin lies 0.13 eV above the other spin's, and the conduction bottom of the majority spin lies 0.04 eV below the other spin's. So either spin may have the conduction bottom, whichever is named here. The two bottoms lie 0.08 eV apart in r²SCAN+U and 0.04 eV apart in r²SCAN (with the other spin's lower).", "By their charge within the atoms' spheres, the states at the top are 54% Mn d and 35% O p, and those at the bottom 60% W d and 10% O p. In these runs r²SCAN's own gap is 1.36 eV, and these two states lie 1.41 eV apart in it. The electrons' permittivity ε∞, in the RPA on r²SCAN's orbitals, is 5.9 on the finest mesh. The quasiparticles' weights Z are 0.71 at the top and 0.73 at the bottom.", "Convergence: meshes of 2 and 8 k-points, with the screening and the empty bands cut off at 100 eV, put the two edge states 2.54 eV apart. Extrapolating the mesh changes that by −0.01 eV, and extrapolating the basis by −0.03 eV. These steps are numerical, and only their sum is G₀W₀'s gap. The basis's effect was found on a coarse mesh, with cutoffs of up to 350 eV, and carried to these states by a fit on their orbitals. The gap's numerical error is about ±0.06 eV, mostly from the basis. The error of the conduction bottoms' distance is about ±0.06 eV.", "With spin–orbit coupling and the spins along c, the gap is 2.40 eV. The shifts are those of like states in self-consistent r²SCAN+U, at the edges' k-points and others near them in energy. That run has a U of 4 eV, starts from the collinear filling of the d orbitals, and tries no other.", "The remaining notes are on the crystal's structure and ground state.", "The magnetic order is undecided, since the lowest states are too close to rank with confidence.", "The gap depends on the order: in r²SCAN+U and on the same k-points, another state, with opposed spins and no net moment, has a gap that is 0.32 eV wider."]}, "run_times": {"this_property": ["VASP, G₀W₀@r²SCAN quasiparticle energies with ground states in r²SCAN+U and r²SCAN, 3 runs (20 atoms, 640 bands, 100 eV screening cutoff, spin-polarised): from 4.0 min (2 k-points) to 21 min (2×2×2 k-mesh) on 16 vCPUs, summing to 35 min.", "VASP, G₀W₀@r²SCAN quasiparticle energies with ground states in r²SCAN+U and r²SCAN, 2 runs (20 atoms, 2 k-points, spin-polarised): 25 min (2,368 bands, 260 eV screening cutoff) and 77 min (3,648 bands, 350 eV screening cutoff) on 32 vCPUs.", "VASP, r²SCAN+U band energies with and without spin–orbit coupling, including ground states in r²SCAN+U and r²SCAN (20 atoms, 2 k-points, spin-polarised): 17 min on 16 vCPUs (Intel Xeon).", "Together these used 68 vCPU-hours."]}}